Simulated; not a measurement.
{"title": "Diffusion of Ag through Ir, by vacancies", "series": ["Ag in elemental metals, on the host's site", "Guests in Ir, on the host's site"], "method": "Plane-wave PAW DFT in our DFT code, in a neutral periodic cell of the ideal crystal, of fixed size, at 0 K, with no zero-point energy or spin–orbit coupling. The learned potential PET-OMat-S 1.0 proposed starting structures, and gives none of the values. r²SCAN relaxed them with quicker settings: a 2×2×2 k-mesh, a smearing of 0.2 eV, coarser grids, larger cores for a host's late metals, and plane waves that fade out around 390 eV. r²SCAN's energies are single points at those structures, on a 6×6×6 mesh (interpolated from a coarser one) with that cutoff at 570 eV and a search for lower electronic and magnetic states, and are extrapolated from a smearing of 0.1 eV to none. PBEsol, RPBE and optB86b-vdW gave single points on the coarse mesh, with spin only where r²SCAN has moments and with those structures stretched to each one's own lattice, and take r²SCAN's correction for the mesh.", "search": "The potential found 3 forms and tried 17 paths between them. r²SCAN then made 4 relaxations, screened the saddles that could matter by single points, and made 4 climbing-image elastic bands, from bent starts. No saddle's vibrations were calculated. The search allows one vacancy, within 4.9 Å of the guest, and at most one host atom on a wrong site, so it leaves out clusters of vacancies. This is diffusion through the perfect lattice, while in a real film grain boundaries are often much faster.", "definitions": "The migration barrier is the highest saddle of the lowest path found on which the guest can travel without end, over the defect's lowest form. The pair has to travel as a whole, so the vacancy must also get round the guest, or leave it and come back. A binding energy is positive where the two attract. The activation energies are the highest saddle over the lone guest on its site, with and without the cost of making the vacancy, and hold at low temperature while few guests are paired. But where a vacancy costs less than the binding energy, most guests on these sites are paired in equilibrium, so the one with equilibrium vacancies counts from the pair, and equals the migration barrier. Clusters aren't allowed for. A guest that prefers another sort of site has to pay that difference too. A removed host atom joins the host. A relaxation volume is by how much the defect would swell a free crystal, and directions are on the conventional cell's three axes.", "known_errors": "Against measurements, the main method's activation energies were 7% off on average (0.23 eV, and at worst 32% too low, for Pt in Pt) for self-diffusion in 9 metals, and 6% off on average (0.22 eV, and at worst 17% too high, for Al in Zr) for 14 solutes in Ni, W, Ti and Zr. Differences between guests in one host were off by 0.28 eV, which is 74% of their mean size, and 10 of the 11 over 0.3 eV had the right sign. That misses our mark for the differences. The barrier wasn't checked apart from the other terms. In tests, a final mesh 1.6 times as dense moved 9 barriers by 0.01 eV on average (0.4% of their size, and 0.03 eV at most), and 21 vacancies' formation energies by 0.03 eV on average (1.4% of their size, and 0.13 eV at most). Cells of twice the size moved 14 barriers by 0.09 eV on average (3.0% of their size, and 0.39 eV at most), and 12 vacancies' formation energies by 0.07 eV on average (2.3% of their size, and 0.29 eV at most). VASP in our DFT code's place moved 7 barriers by 0.01 eV on average (0.3% of their size, and 0.02 eV at most), and 4 vacancies' formation energies by 0.01 eV on average (0.3% of their size, and 0.02 eV at most). The search can miss a lower path or form. Of 53 routes that a test searched again, twice as hard and with other potentials, 4 ended with a saddle or a resting form over 0.1 eV lower, and 2 with one that much higher, by up to 23% of the barrier. Binding energies are less sure in proportion. The denser mesh moved 7 of them by 0.03 eV on average (9% of their size, and 0.06 eV at most), and the larger cells moved 10 by 0.04 eV (10%, and 0.14 eV at most).", "host": {"name": "Ir", "structure": "face-centred cubic", "space_group": "Fm-3m (225)", "r²SCAN lattice constants, Å": [3.845, 3.845, 3.845], "r²SCAN bulk modulus, GPa": 377, "supercell": "108 sites, at least 11.53 Å from their images"}, "values": {"migration barrier, eV": {"r²SCAN": 2.56, "PBEsol": 2.7, "RPBE": 2.37, "optB86b-vdW": 2.49}, "vacancy's formation energy, eV": {"r²SCAN": 1.66, "PBEsol": 1.84, "RPBE": 1.48, "optB86b-vdW": 1.75}, "activation energy with equilibrium vacancies, eV": {"r²SCAN": 4.02, "PBEsol": 4.35, "RPBE": 3.68, "optB86b-vdW": 4.08}, "binding energy of the lowest pair, eV": {"r²SCAN": 0.2, "PBEsol": 0.19, "RPBE": 0.18, "optB86b-vdW": 0.17}, "activation energy at a fixed concentration of vacancies, eV": {"r²SCAN": 2.36, "PBEsol": 2.51, "RPBE": 2.2, "optB86b-vdW": 2.32}, "r²SCAN binding energy of a pair 4.71 Å apart, partly with the quicker settings, eV": 0.03, "the path's highest hop that moves the guest": {"in which": "the guest moves 2.47 Å", "its top over the lowest pair, eV": {"r²SCAN": 1.08, "PBEsol": 1.18, "RPBE": 0.97, "optB86b-vdW": 1.07}}, "directions": "That barrier is for travel in all three dimensions.", "agreement": "r²SCAN, PBEsol, RPBE and optB86b-vdW put the migration barrier from 2.37 to 2.70 eV, a spread of 13% of r²SCAN's value."}, "rates": {"about": "Each is log₁₀ of a rate in s⁻¹, as ν exp(−E/kT) with that functional's energy. ν is 3.2 THz, the frequency in a sine-shaped well of the limiting hop's r²SCAN height, length and mass. That leaves out the entropy and the number of equivalent hops, which can add two or more decades, and an error of 0.1 eV is 0.75 decades at 400 °C.", "one pair's passages over the highest saddle": {"100 °C": {"r²SCAN": -22.1, "PBEsol": -24.0, "RPBE": -19.6, "optB86b-vdW": -21.2}, "400 °C": {"r²SCAN": -6.7, "PBEsol": -7.7, "RPBE": -5.3, "optB86b-vdW": -6.2}, "800 °C": {"r²SCAN": 0.5, "PBEsol": -0.2, "RPBE": 1.4, "optB86b-vdW": 0.8}}, "one guest atom's, with equilibrium vacancies": {"100 °C": {"r²SCAN": -41.8, "PBEsol": -46.2, "RPBE": -37.2, "optB86b-vdW": -42.6}, "400 °C": {"r²SCAN": -17.6, "PBEsol": -20.1, "RPBE": -15.0, "optB86b-vdW": -18.0}, "800 °C": {"r²SCAN": -6.4, "PBEsol": -7.9, "RPBE": -4.8, "optB86b-vdW": -6.6}}}, "the lowest form, in r²SCAN": {"form": "The guest is on a site of Ir, 0.13 Å from its centre. Empty site: Ir (2.6 Å from the guest).", "guest's nearest atoms' distances, Å": {"Ir": [2.71, 2.71, 2.71, 2.71, 2.75, 2.75, 2.8, 2.8, 2.8, 2.8, 2.87]}, "guest's Bader charge, e": 0.19, "guest's Bader volume, Å³": 13.8, "guest's moment, μB": 0.0, "relaxation volume, Å³": -2.8, "atoms around the guest (x y z from it, Å)": "Ir 0.08 -1.87 1.96; Ir -1.87 0.08 1.96; Ir 0.08 -1.87 -1.96; Ir -1.87 0.08 -1.96; Ir 2.02 -1.86 0.00; Ir -1.86 2.02 0.00; Ir 2.03 0.09 1.93; Ir 0.09 2.03 1.93; Ir 2.03 0.09 -1.93; Ir 0.09 2.03 -1.93; Ir 2.03 2.03 0.00"}, "the highest saddle, in r²SCAN": {"on a hop in which": "an atom of Ir moves 2.6 Å", "that atom's nearest atoms' distances, Å": {"Ir": [2.47, 2.48, 2.49, 2.49, 2.89, 2.92, 2.94, 2.95]}, "guest's nearest atoms' distances, Å": {"Ir": [2.71, 2.71, 2.71, 2.73, 2.75, 2.76, 2.79, 2.79, 2.8, 2.82, 2.85, 3.49]}, "guest's Bader charge, e": 0.2, "guest's Bader volume, Å³": 13.5, "guest's moment, μB": 0.0, "relaxation volume, Å³": 0.6, "atoms around the guest (x y z from it, Å)": "Ir -1.94 0.00 -1.89; Ir 1.96 -1.86 0.09; Ir 1.95 0.08 -1.88; Ir -2.01 -1.84 0.22; Ir -0.01 2.01 -1.87; Ir 0.00 -1.86 2.03; Ir 1.93 2.02 0.08; Ir 1.92 0.08 2.02; Ir -1.94 2.02 0.07; Ir -1.95 0.09 2.03; Ir -0.01 2.02 2.01; Ir -0.99 -2.80 -1.83"}, "path": {"about": "Energies here are r²SCAN's with the quicker settings, over form A, which is the lowest with the final ones. These hops can be repeated without end, and each round advances the guest by 1.36 Å along [0 1 1] on average.", "forms": {"A": {"energy, eV": 0.0, "form": "The guest is on a site of Ir, 0.13 Å from its centre. Empty site: Ir (2.6 Å from the guest)."}, "B": {"energy, eV": 0.18, "form": "The guest is on a site of Ir, 0.01 Å from its centre. Empty site: Ir (4.7 Å from the guest)."}}, "hops": [{"from": "A", "to": "B", "in which": "an atom of Ir moves 2.6 Å", "top, eV": 2.69}, {"from": "B", "to": "A", "in which": "an atom of Ir moves 2.6 Å", "top, eV": 2.69}, {"from": "A", "to": "A", "in which": "the guest moves 2.47 Å", "top, eV": 1.28}]}, "run_times": ["r²SCAN relaxation of the perfect supercell, in our DFT code (108 atoms): 62 s on 16 vCPUs (AMD EPYC).", "r²SCAN single points at the full cutoff, on the fine mesh with a search for lower electronic states, and on the coarse mesh, in our DFT code, 7 runs (107 to 108 atoms): 1,034 to 2,060 s each on 16 vCPUs (AMD EPYC).", "single points in PBEsol, RPBE, optB86b-vdW, in our DFT code, 4 runs (107 to 108 atoms): 226 to 2,066 s each on 8 vCPUs (AMD EPYC).", "relaxations of a reference crystal or molecule in each functional, in our DFT code, 4 runs (1 to 4 atoms): 8 to 23 s each on 8 vCPUs (AMD EPYC).", "a search for forms and paths with the learned potential PET-OMat-S 1.0, which only proposes structures (107 atoms): 193 s on 8 vCPUs (AMD EPYC).", "a stretch of the search for the lowest path, which is many r²SCAN relaxations and elastic bands, in our DFT code (107 atoms): 1,315 s on 16 vCPUs (AMD EPYC).", "a search for single sites' forms with the learned potential PET-OMat-S 1.0, which only proposes structures, 2 runs (107 to 108 atoms): 54 to 73 s each on 4 vCPUs (AMD EPYC, Intel Xeon).", "r²SCAN relaxations of one site, in our DFT code, 2 runs (107 to 108 atoms): 82 to 108 s each on 8 vCPUs (AMD EPYC)."]}